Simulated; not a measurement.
{"material": "amorphous Ta₅₀Ti₅₀ oxide", "nominal_atomic_percent": {"O": 69.23, "Ta": 15.38, "Ti": 15.38}, "how_its_cells_were_made": "The learned potential PET-MAD-S 1.6 cooled 6 melts of about 104 atoms (starting temperature 3900 to 4200 K) at 86 to 93 K/ps, with its pressure corrected to DFT's, to 45% of their starting temperature, and then to 300 K in a few ps. VASP, in r²SCAN+rVV10 without spin, then relaxed each glass's atoms and volume at 0 K. Springs kept the hot anions from pairing. So fast a quench leaves more disorder than a real glass has, and the composition may really crystallise or unmix.", "cell": "Number 6 of 6. One cell's values scatter about the glass's.", "atoms_in_the_cell": {"O": 72, "Ta": 16, "Ti": 16}, "structure": {"method": "A learned potential's quench, last relaxed in r²SCAN+rVV10 by our DFT code.", "cubic_cell_side_angstrom": 10.902, "positions_angstrom": {"O": [[5.83, 3.37, 3.02], [4.74, 4.45, 9.98], [3.03, 3.86, 5.8], [6.56, 9.42, 6.16], [1.33, 5.87, 4.86], [6.5, 0.75, 4.94], [4.71, 9.6, 8.61], [4.22, 1.71, 5.43], [9.65, 3.79, 2.49], [9.86, 3.77, 10.62], [7.64, 4.98, 8.73], [1.64, 5.69, 7.28], [0.73, 8.02, 6.55], [0.18, 9.09, 1.84], [0.08, 10.65, 7.56], [7.47, 2.03, 1.8], [10.23, 1.85, 8.64], [2.35, 1.53, 8.6], [10.27, 1.9, 5.49], [4.61, 8.37, 3.12], [4.51, 5.78, 1.74], [6.01, 3.44, 5.71], [8.64, 9.52, 1.02], [2.07, 6.01, 0.09], [4.82, 9.8, 0.58], [10.78, 5.62, 9.34], [4.54, 10.86, 3.32], [6.68, 7.58, 8.05], [6.55, 7.58, 1.46], [8.94, 10.69, 5.96], [4.34, 5.4, 4.39], [7.11, 9.37, 10.05], [1.22, 7.03, 2.91], [3.19, 2.63, 3.16], [4.23, 9.88, 5.62], [6.4, 7.67, 4.44], [2.71, 8.42, 0.91], [2.31, 9.46, 3.79], [8.69, 7.18, 10.38], [9.7, 5.91, 4.0], [6.91, 10.13, 2.81], [0.26, 8.06, 10.26], [7.14, 5.55, 3.25], [7.91, 2.29, 6.91], [8.69, 8.09, 3.29], [3.05, 7.62, 5.56], [7.34, 5.59, 6.03], [4.63, 5.79, 7.29], [8.81, 7.8, 5.95], [9.65, 4.51, 6.41], [1.94, 0.74, 5.81], [10.72, 5.89, 1.16], [4.47, 2.49, 7.82], [3.64, 2.17, 0.34], [0.63, 1.53, 2.76], [2.43, 7.87, 8.81], [2.15, 3.96, 9.51], [2.53, 0.21, 1.71], [10.25, 10.46, 10.2], [6.33, 0.59, 7.9], [0.52, 3.71, 4.3], [9.17, 0.52, 3.32], [0.96, 2.08, 10.9], [7.66, 4.78, 0.67], [8.53, 9.77, 8.19], [1.38, 3.99, 1.73], [9.99, 8.03, 8.27], [2.14, 10.31, 9.86], [10.7, 9.17, 4.61], [1.04, 3.07, 7.04], [8.17, 2.9, 4.19], [4.57, 7.33, 10.21]], "Ta": [[0.23, 5.23, 3.1], [7.68, 3.9, 2.33], [9.92, 9.21, 6.62], [0.78, 7.11, 8.41], [9.54, 9.57, 2.72], [0.59, 0.75, 9.48], [4.49, 3.44, 4.28], [3.7, 2.93, 9.6], [3.52, 9.07, 9.91], [0.75, 4.26, 10.84], [1.39, 8.01, 4.63], [8.8, 5.36, 10.14], [3.29, 5.83, 6.03], [6.58, 9.6, 8.0], [1.0, 7.54, 0.95], [2.67, 2.13, 6.8]], "Ti": [[9.12, 9.0, 9.89], [7.99, 3.75, 5.83], [3.64, 9.72, 2.07], [9.65, 1.17, 6.97], [3.25, 0.02, 4.67], [6.7, 9.25, 0.94], [3.98, 5.87, 0.03], [7.34, 0.98, 3.29], [6.48, 5.94, 7.62], [5.99, 1.69, 6.51], [5.73, 9.51, 4.48], [10.24, 2.27, 3.69], [5.6, 6.78, 2.83], [2.14, 1.96, 1.72], [0.49, 4.47, 6.1], [8.1, 6.86, 4.62]]}}, "density": {"method": "The volume that VASP's r²SCAN+rVV10 gave after the learned potential's quench.", "known_error": "It was 4% from the measured density (root mean square) in 45 oxide glasses and dense films.", "g_per_cm3": 6.17}, "thermal_conductivity": {"method": "Calculated by the harmonic theory of Allen and Feldman, in r²SCAN+rVV10 without spin, by our plane-wave PAW DFT code. That relaxed the cell's atoms again at its volume, to 0.003 eV/Å, and found its force constants by perturbation theory, at 500 eV and Γ. They were interpolated to 4×4×4 wavevectors, with the long-ranged forces of the Born charges. A mode's diffusivity sums its couplings to the others by the heat flux, and we gave that sum's delta function a Gaussian's standard deviation of 1.1 meV, which is four spacings of the lower half of the modes. The modes have Bose–Einstein statistics, and the structure is frozen at every temperature. Anharmonicity, the long free paths of sound waves, any electrons' heat and a film's interfaces are left out.", "known_error": "It usually reads low, and it failed its check on films. For about 55 bulk oxide glasses at room temperature, it gave a median 0.8 of the measured value, and 0.65 to 1.1 for eight in ten. About a quarter of those were measured as diffusivities, which we multiplied by our own heat capacities. For 19 oxide and nitride films the median was 0.8 too, but that range was 0.5 to 1.6, and it predicted the changes between one laboratory's films no better than assuming none. In–Zn and In–Ga–Zn oxides read 0.45 to 0.75, and no oxide of Hf or Zr could be checked. Other temperatures are nearly unchecked, and the cold values can be much lower still, as Si₃N₄'s was at 100 K.", "at_300_k_w_per_m_k": 0.816, "along_x_y_and_z_at_300_k_w_per_m_k": [0.808, 0.827, 0.812], "by_temperature_w_per_m_k": {"100 K": 0.38, "150 K": 0.541, "200 K": 0.662, "250 K": 0.751, "300 K": 0.816, "400 K": 0.901, "500 K": 0.95, "600 K": 0.98}}, "dielectric_response": {"method": "Perturbation theory in r²SCAN+rVV10 by our DFT code, on a shifted 2×2×2 mesh, with the ions' part from the harmonic modes at Γ. One soft mode can dominate that part in a cell.", "known_error": "These weren't themselves checked against measurements. In 356 oxide cells both constants were a median 2% above those of a method in VASP, whose static constant erred by about 25% against measured oxides. That one was 1.6 to 1.8 times too high for five of nine films with much La or Zr, and only 0.4 to 0.6 of the four highest measured constants, those of Nb₂O₅, SrTa₂O₆, LaLuO₃ and a bismuth borate.", "electronic_dielectric_constant": 4.91, "static_dielectric_constant": 24.7, "mean_born_charges_e": {"O": -2.55, "Ta": 6.28, "Ti": 5.19}}, "run_times": ["r²SCAN+rVV10 relaxation, perturbation theory with a field and Allen–Feldman sums in our DFT code (104 atoms): 628 s on 16 vCPUs (AMD EPYC)."]}